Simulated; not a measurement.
{"formula": "Mg8Zn2Sn", "space_group": "C2/m", "property": "orbital make-up of the electronic states", "method": {"name": "r²SCAN, with Löwdin's projections of the states", "program": "our DFT code", "known_error": "In our tests on 61 crystals, our DFT code and VASP agreed within 0.05 eV on a centre and 1 point on a share nine times in ten, but another choice of orbitals often changes a share by 10 to 60% of itself, and typically moves a centre by 0.1 eV, or by 0.3 for an early metal's d and 0.7 for a metal's p."}, "notes": ["Our DFT code projects the states on free atoms' orbitals, made orthogonal by Löwdin's method, and our own script averages over energy, so counts and shares are approximate.", "A shell's centre is the mean energy of the middle 80% of its filled states, over all its element's atoms, and its marks are the means around their 10% and 90% points. Its count includes its share of the bonds, so a formally empty shell has one too.", "In our tests against measurement (in arXiv:1505.05245 and arXiv:2007.11150), r²SCAN put the d states of Zn and Cd 1.6 to 3.2 eV too high.", "Energies are from the Fermi level, and states are counted down to −17 eV. A shell may have gaps between its marks, so its centre is a mean and needn't be a level. Weight in a distant band can pull a mark far out, and the centre too.", "Densities of states are of both spins, and are converged to about 5%, except beside narrow peaks and in dips. Those at the Fermi level are averaged over about 0.1 eV, so beside a steep edge they take in its tail.", "These states are calculated without spin–orbit coupling, which would split Sn 5p."], "caution": "Some of these results are doubtful; see the notes after them.", "structure": {"cell": {"a": 15.866, "b": 4.542, "c": 6.979, "beta": 113.72}, "sites": [["Mg", "4i", 0.1004, 0, 0.4681], ["Mg", "4i", 0.1767, 0, 0.9353], ["Mg", "4i", 0.3147, 0, 0.7251], ["Mg", "4i", 0.4709, 0, 0.251], ["Zn", "4i", 0.3128, 0, 0.3259], ["Sn", "2a", 0, 0, 0]], "relaxed_in": "r²SCAN", "starting_structure": "a calculated one from the Alexandria database"}, "values": {"filled_shells": {"Zn 3d": {"electrons_per_atom": 10.0, "centre_eV": -7.6, "lower_mark_eV": -7.7, "upper_mark_eV": -7.5}, "Sn 5s": {"electrons_per_atom": 1.8, "centre_eV": -7.62, "lower_mark_eV": -8.9, "upper_mark_eV": -3.1}, "Sn 5p": {"electrons_per_atom": 4.3, "centre_eV": -2.81, "lower_mark_eV": -4.8, "upper_mark_eV": -0.8}}, "states_at_the_fermi_level_per_eV_per_atom": 0.33, "mean_states_per_eV_per_atom_in_ranges_from_the_fermi_level": {"−1.5 to 0 eV": 0.34, "−0.3 to 0 eV": 0.34, "0 to 0.3 eV": 0.33, "0 to 1.5 eV": 0.36}, "shares_at_the_fermi_level_percent": {"Sn 5p": 12, "Sn 5s": 1, "the rest": 86}, "states_at_the_fermi_level_per_eV_per_atom_of_its_element": {"Zn 3d": 0.005, "Sn 5s": 0.034, "Sn 5p": 0.44}}, "ground_state": {"method": "r²SCAN", "program": "our DFT code", "energy_above_hull_meV_per_atom": 55, "magnetic_order": "none"}, "notes_on_the_results": {"notes": ["Within 1.5 eV of the Fermi level the density of states, per eV and atom and averaged over about 0.1 eV, is highest (0.41) at +1.20 eV. Within 1.5 eV of the Fermi level it is lowest (0.31) at −0.45 eV.", "The rest of the states lies in shells that aren't named, such as most elements' outer s, or in no orbital, as between the atoms. At the Fermi level it is so large that the named shells are a poor description. Most metals' empty p shells aren't projected on, so their neighbours' counts and shares take in part of that weight."]}, "run_times": {"this_property": ["Our DFT code, r²SCAN single point with density of states (11 atoms, 384 k-points, 2,475-point k-mesh for the density of states): 54 s on 16 vCPUs (AMD EPYC)."]}}